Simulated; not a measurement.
{"formula": "Ti3Pt5", "space_group": "Fmmm", "property": "orbital make-up of the electronic states", "method": {"name": "r²SCAN, with Löwdin's projections of the states", "program": "our DFT code", "known_error": "In our tests on 61 crystals, our DFT code and VASP agreed within 0.05 eV on a centre and 1 point on a share nine times in ten, but another choice of orbitals often changes a share by 10 to 60% of itself, and typically moves a centre by 0.1 eV, or by 0.3 for an early metal's d and 0.7 for a metal's p."}, "notes": ["Our DFT code projects the states on free atoms' orbitals, made orthogonal by Löwdin's method, and our own script averages over energy, so counts and shares are approximate.", "A shell's centre is the mean energy of the middle 80% of its filled states, over all its element's atoms, and its marks are the means around their 10% and 90% points. Its count includes its share of the bonds, so a formally empty shell has one too.", "Energies are from the Fermi level, and states are counted down to −12 eV, or −17 for Ti 3d. A shell may have gaps between its marks, so its centre is a mean and needn't be a level. Weight in a distant band can pull a mark far out, and the centre too.", "Densities of states are of both spins, and are converged to about 5%, except beside narrow peaks and in dips. Those at the Fermi level are averaged over about 0.1 eV, so beside a steep edge they take in its tail.", "The rest of the states lies in shells that aren't named, such as most elements' outer s, or in no orbital, as between the atoms. Most metals' empty p shells aren't projected on, so their neighbours' counts and shares take in part of that weight.", "These states are calculated without spin–orbit coupling, which would split Pt 5d.", "The remaining notes are on the crystal's structure and ground state.", "r²SCAN can give a metal moments that are too large, or that the real one lacks, and can choose the wrong order."], "caution": "The crystal's structure or ground state is in some doubt; see the notes after the results.", "structure": {"cell": {"a": 5.556, "b": 7.81, "c": 11.26}, "sites": [["Ti", "4a", 0, 0, 0], ["Ti", "8i", 0, 0, 0.2637], ["Pt", "4b", 0, 0, 0.5], ["Pt", "16j", 0.25, 0.25, 0.1273]], "relaxed_in": "r²SCAN", "starting_structure": "a calculated one from the Alexandria database"}, "values": {"filled_shells": {"Ti 3d": {"electrons_per_atom": 2.8, "centre_eV": -2.48, "lower_mark_eV": -5.8, "upper_mark_eV": -0.4}, "Pt 5d": {"electrons_per_atom": 8.9, "centre_eV": -4.06, "lower_mark_eV": -6.1, "upper_mark_eV": -1.8}}, "states_at_the_fermi_level_per_eV_per_atom": 0.45, "mean_states_per_eV_per_atom_in_ranges_from_the_fermi_level": {"−1.5 to 0 eV": 0.7, "−0.3 to 0 eV": 0.46, "0 to 0.3 eV": 0.54, "0 to 1.5 eV": 0.97}, "shares_at_the_fermi_level_percent": {"Ti 3d": 54, "Pt 5d": 35, "the rest": 11}, "states_at_the_fermi_level_per_eV_per_atom_of_its_element": {"Ti 3d": 0.65, "Pt 5d": 0.25}}, "ground_state": {"method": "r²SCAN", "program": "our DFT code", "energy_above_hull_meV_per_atom": 68, "magnetic_order": "antiferromagnetic", "kind_of_order_is_decided_in_this_method": false}, "notes_on_the_results": {"notes": ["Within 1.5 eV of the Fermi level the density of states, per eV and atom and averaged over about 0.1 eV, is highest (1.33) at +1.05 eV. Within 1.5 eV of the Fermi level it is lowest (0.44) at +0.10 eV.", "The remaining notes are on the crystal's structure and ground state.", "The crystal lies 68 meV per atom above another structure of this formula, a measured one (COD 1522192) in space group Ibam.", "The magnetic order is undecided, since the lowest states are too close to rank with confidence."]}, "run_times": {"this_property": ["Our DFT code, r²SCAN single point with density of states (16 atoms, 245 k-points, 1,521-point k-mesh for the density of states, spin-polarised): 3.4 min on 16 vCPUs (Intel Xeon)."]}}